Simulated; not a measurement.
{"formula": "CaNiPd", "space_group": "Imma", "property": "magnetic moments under pressure", "method": {"name": "r²SCAN, from cells of slightly less and more volume with the shape and atoms relaxed, at 0 K", "program": "dft", "known_error": "In our tests of r²SCAN on three strongly magnetic metals, the net moment's fall with pressure was within 12% of the measured one in two of them, but three times too small in YFe₂, and in 29 crystals whose d ln m/d ln V was 1 or more, another meta-GGA found no magnetic order in half, and typically differed by a factor of two in the rest."}, "caution": "The crystal's structure or ground state is in some doubt; see the notes after the results.", "structure": {"cell": {"a": 5.057, "b": 5.456, "c": 7.344}, "sites": [["Ca", "4e", 0, 0.25, 0.6197], ["Ni", "4c", 0.25, 0.25, 0.25], ["Pd", "4a", 0, 0, 0]], "relaxed_in": "r²SCAN", "starting_structure": "a calculated one from the Alexandria database"}, "values": {"log_moment_slope_with_log_volume": 6.51, "hydrostatic_bulk_modulus_GPa": 102}, "ground_state": {"method": "r²SCAN", "program": "dft", "energy_above_hull_meV_per_atom": 21, "magnetic_order": "ferromagnetic", "kind_of_order_is_decided_in_this_method": false}, "notes_on_the_results": {"notes": ["With 2% less and more volume (steps of 0.02 in ln V), and the shape and atoms relaxed, in the same magnetic order, the pressure changes by +2.14 and −1.95 GPa, which is a bulk modulus of 102 GPa. Each 1% of volume changes a by 0.33%, b by 0.33% and c by 0.35%.", "The integral of the spin density's size, which is 0.13 μB per atom, changes by −13.66% when squeezed and by +12.37% when stretched, so d ln m/d ln V is 6.51. The net moment changes by −0.033 and +0.030 μB per formula unit.", "The remaining notes are on the crystal's structure and ground state.", "The magnetic order is undecided, since the lowest states are too close to rank with confidence. DFT often gives a metal weak moments that the real one lacks, so this one's may not be real."]}, "run_times": {"this_property": ["r²SCAN relaxation in a fixed cell, 6 runs (6 atoms, 10×10×10 k-mesh, spin-polarised): from 12 s (1 step) to 28 s (2 steps) on 16 vCPUs (AMD EPYC), summing to 2.1 min."]}}